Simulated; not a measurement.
{"formula": "NaMnO2", "space_group": "C2/m", "property": "magnetocrystalline anisotropy and orbital moments", "method": {"name": "r²SCAN with spin–orbit coupling, in the projected form, by second variation", "program": "dft", "known_error": "Our tests hardly cover such a crystal, and so don't give its error. r²SCAN has no unique form for spins that can tilt. On 60 random magnets with small cells, in the DFT code but with older PAW data and coarser k-meshes, the spin–orbit part in its multicollinear form, which we trust less, differed from the projected form's by a median of 21%, and had the other sign for 6. In the projected form, second variation came within 10% of self-consistent runs for 56 of the 58 of those that had both."}, "notes": ["These values belong to the calculated collinear order, which may well not be the real one, and another order would have others.", "None of the insulators with first-row d³ or high-spin d⁵ ions that we set against measurement had a measured anisotropy over 0.3 meV per magnetic atom. Where the calculated one was larger, PBE and r²SCAN have differed by as much as a factor of two or three.", "The anisotropy is for 0 K, and includes the dipolar energy. We haven't tested the orbital moments against measurements.", "The remaining notes are on the crystal's structure and ground state.", "In our tests on oxides, the gap in r²SCAN with a U missed measured ones by 0.5 eV on average, and was about as often too wide as too narrow.", "r²SCAN+U can choose the wrong magnetic order, or give one to a crystal that really has none."], "caution": "Some of these results are doubtful; see the notes after them.", "values": {"anisotropy_constant_MJ_per_m3": 2.27, "anisotropy_energy_meV_per_magnetic_atom": 0.61, "easy_axis": "[1 −0.15 −0.91]", "hard_axis": "[0.24 1 0.21]", "direction_is_clear_of_the_known_error": null, "orbital_moments_μB": {"spins along [1 −0.15 −0.91]": {"Mn": -0.018}, "spins along [−0.91 1 −0.95]": {"Mn": -0.001}}}, "structure": {"cell": {"a": 5.675, "b": 2.867, "c": 5.774, "beta": 113.26}, "sites": [["Na", "2a", 0, 0, 0], ["Mn", "2d", 0, 0.5, 0.5], ["O", "4i", 0.2059, 0, 0.7061]], "relaxed_in": "r²SCAN+U (U = 1.7 eV on Mn)", "starting_structure": "a measured one from the Crystallography Open Database"}, "ground_state": {"method": "r²SCAN+U", "program": "dft", "energy_above_hull_meV_per_atom": 0, "magnetic_order": "antiferromagnetic"}, "notes_on_the_results": {"notes": ["In the calculated order, spins are opposed in all of the Mn–Mn pairs at 2.87 Å and in half at 3.18 Å. The real crystal's pattern can be another.", "These values may be far off, even in sign, since it is an insulator whose Mn has 4 of one spin's d orbitals, and none of the other's, over 80% full.", "Spin–orbit coupling is added to the collinear state by second variation. In r²SCAN the spin moments within atomic spheres are Mn ±3.24, O ±0.05 μB. This calculation leaves out the U, so its moments and gap differ from the ground state's. Without spin–orbit coupling, and on a rough k-mesh, the gap is about 1.9 eV.", "The easiest direction comes out as [1 −0.15 −0.91]. Spins along [−0.91 1 −0.95] cost 0.61 meV per magnetic atom more, and along [0.24 1 0.21], the hardest, 0.73. The barrier between the first two is K = 2.27 MJ/m³. The order has less symmetry than the crystal, and this is for the domain whose spins are reversed by the shortest step along [110] and kept by that along [1 −1 0].", "In meV per magnetic atom, the energy along [−0.91 1 −0.95] less that along [1 −0.15 −0.91] is made of +0.62 from spin–orbit coupling in second variation and −0.01 from the dipolar fields between the atoms (without a sample's shape). Half the change in each element's spin–orbit energy is Na +0.00, Mn +0.64, O −0.02. That splits what two elements cause together equally between them, and would add up to the first part if second order were exact.", "Orbital moments are means over a site's atoms, projected on orthogonalised (Löwdin) atomic orbitals, in second variation, and positive where parallel to the atom's spin.", "The dipolar part is summed over the spin density of the run without spin–orbit coupling. It leaves out each atom's field on itself, taking an atom to be all the points that lie nearest to it. With touching spheres as the atoms, it would be +0.02 meV per magnetic atom, in place of −0.01.", "In its projected form, r²SCAN sees the spin density only along the direction that is being tested, so a tilt of the spins away from that direction has no exchange field.", "The finest k-mesh has 896 points, with a smearing of 0.05 eV. The directions are compared by their free energies at that smearing. The PAW data and the cutoff, of 594 eV, are the defaults of the DFT code."]}, "run_times": {"this_property": ["r²SCAN single point (8 atoms, 112 k-points, spin-polarised): 25 s on 4 vCPUs (Intel Xeon).", "NumPy and SciPy, dipolar sum over the spin density: 5 s on 4 vCPUs (Intel Xeon).", "r²SCAN single point with force-theorem magnetic anisotropy, continued from the converged state (8 atoms, 112 k-points, 896-point k-mesh for the non-self-consistent bands, spin-polarised): 4.2 min on 4 vCPUs (Intel Xeon).", "Together these used 19 vCPU-minutes."]}}